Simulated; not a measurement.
{"formula": "K2Ag2HfTe4", "space_group": "C222", "property": "band gap", "method": {"name": "HSE06, without phonons or spin–orbit coupling, but for the values that name the coupling", "program": "dft", "known_error": "In our tests on nine compounds of Cu with an early transition metal, HSE06 was usually too wide, by 0.3 eV on average, and in two such oxides of Ag it was within 0.25."}, "notes": ["The change that spin–orbit coupling makes to the gap is from HSE06 made self-consistent with it.", "Coordinates of k are in the reciprocal axes of the conventional cell."], "values": {"band_gap_eV": 1.99, "gap_type": "indirect", "valence_top_at": "zone-boundary point k = (0, 0, 0.5)", "conduction_bottom_at": "zone-boundary point k = (0, 1, 0)", "least_direct_gap_eV": 2.16, "least_direct_gap_at": "zone-boundary point k = (0, 0, 0.5)", "band_gap_with_spin_orbit_eV": 1.98, "least_direct_gap_with_spin_orbit_eV": 2.14}, "structure": {"cell": {"a": 6.384, "b": 14.594, "c": 6.373}, "sites": [["K", "4k", 0.25, 0.25, 0.2517], ["Ag", "2a", 0, 0, 0], ["Ag", "2c", 0.5, 0, 0.5], ["Hf", "2b", 0, 0.5, 0], ["Te", "8l", 0.2423, 0.3864, 0.7579]], "relaxed_in": "r²SCAN+rVV10", "starting_structure": "a calculated one, made by putting other elements into a structure from the Materials Project or the Crystallography Open Database and relaxing it with the learned potential PET-OMat"}, "ground_state": {"method": "r²SCAN+rVV10", "program": "dft", "energy_above_hull_meV_per_atom": 16, "band_gap_eV": 1.61, "band_gap_with_spin_orbit_eV": 1.61, "magnetic_order": "none"}, "run_times": {"this_property": ["HSE06 single point with band energies, 2 runs (9 atoms): 31 s (36 k-points, bands at 4 k-points) and 31 s (3×3×3 k-mesh, bands at 2 k-points) on 16 vCPUs (Intel Xeon).", "HSE06+SOC single point with band energies (9 atoms, 3×3×3 k-mesh, bands at 2 k-points): 2.1 min on 32 vCPUs (Intel Xeon).", "Together these used 85 vCPU-minutes."]}}